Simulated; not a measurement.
{"formula": "YRhF7", "space_group": "P2_1/c", "property": "band gap and magnetic moments under pressure", "method": {"name": "r²SCAN, from cells of slightly less and more volume with the shape and atoms relaxed, at 0 K", "program": "dft", "known_error": "In our tests of r²SCAN on nine mostly stiff crystals without moments, the gap's dE/d ln V was on average 1.0 eV from the measured one and its dE/dP 7 meV per GPa, though a soft crystal's error per GPa can be many times that, and those tests say nothing of a magnet's slopes."}, "notes": ["The remaining notes are on the crystal's structure and ground state.", "r²SCAN can choose the wrong magnetic order, or give one to a crystal that really has none."], "caution": "Some of these results are doubtful; see the notes after them.", "structure": {"cell": {"a": 8.779, "b": 5.41, "c": 11.886, "beta": 117.78}, "sites": [["Y", "4e", 0.1885, 0.2458, 0.2677], ["Rh", "4e", 0.2719, 0.7439, 0.0441], ["F", "4e", 0.0295, 0.7436, 0.9507], ["F", "4e", 0.0358, 0.5911, 0.7326], ["F", "4e", 0.2536, 0.5504, 0.1751], ["F", "4e", 0.2707, 0.0342, 0.1327], ["F", "4e", 0.2788, 0.053, 0.4601], ["F", "4e", 0.2949, 0.5562, 0.4168], ["F", "4e", 0.4846, 0.2244, 0.3597]], "relaxed_in": "r²SCAN", "starting_structure": "a guess, made by putting other elements into another crystal's structure, and relaxing or resizing it with learned potentials"}, "values": {"gap_slope_with_pressure_meV_per_GPa": -10.5, "gap_slope_with_log_volume_eV": 0.56, "least_direct_gap_slope_with_log_volume_eV": 0.67, "log_moment_slope_with_log_volume": 0.07, "hydrostatic_bulk_modulus_GPa": 53.2}, "ground_state": {"method": "r²SCAN", "program": "dft", "energy_above_hull_meV_per_atom": 0, "band_gap_eV": 0.53, "magnetic_order": "antiferromagnetic"}, "notes_on_the_results": {"notes": ["With 2% less and more volume (steps of 0.02 in ln V), and the shape and atoms relaxed, in the same magnetic order, the pressure changes by +1.11 and −1.02 GPa, which is a bulk modulus of 53.2 GPa. Each 1% of volume changes a by 0.25%, b by 0.59% and c by 0.10%, and the angles too.", "The r²SCAN gap changes by −12 meV when squeezed and by +10 meV when stretched, so dE/d ln V is 0.56 eV and dE/dP is −10.5 meV per GPa.", "The least direct gap changes by −14 meV when squeezed and by +13 meV when stretched, so its dE/d ln V is 0.67 eV and its dE/dP is −12.7 meV per GPa.", "The integral of the spin density's size, which is 0.12 μB per atom, changes by −0.14% when squeezed and by +0.15% when stretched, so d ln m/d ln V is 0.07.", "A slope of under 1 eV in the volume is within the method's error, so even its sign is unsure.", "The remaining notes are on the crystal's structure and ground state.", "Without a U, the gap in r²SCAN of a compound with moments on an open d shell can be several times too narrow.", "The ground state leaves out spin–orbit coupling, which is strong on Rh, and can change or remove the moments, and with them the order and any gap."]}, "run_times": {"this_property": ["r²SCAN relaxation in a fixed cell, 7 runs (36 atoms, 80 k-points, spin-polarised): from 2.4 min (4 steps) to 5.5 min (6 steps) on 16 vCPUs (AMD EPYC), summing to 28 min.", "r²SCAN single point with band energies, 3 runs (36 atoms, 80 k-points, spin-polarised): from 81 s (bands at 37 k-points) to 90 s (bands at 36 k-points) on 16 vCPUs (AMD EPYC), summing to 4.3 min.", "Together these used 8.5 vCPU-hours."]}}